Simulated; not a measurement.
{"formula": "CuGaSiSe4", "space_group": "I-4", "property": "surface energy and band edges", "of": {"face": "(1 0 1)", "terminations": ["Se, with Cu at 0.55 Å, Se at 1.13 Å and Si at 1.78 Å beneath it as cut", "Se, with Ga at 0.56 Å, Se at 1.15 Å and Si at 1.79 Å beneath it as cut"]}, "method": {"name": "r²SCAN on a slab", "program": "dft"}, "notes": ["The cut breaks 3.0 Cu–Se (2.42 Å) and 3.0 Ga–Se (2.43 Å) bonds per nm², for the two new faces together.", "The slab's two sides differ, so its energy and stress are their means, and any pair of numbers is in the order of the terminations.", "The slab is bare and stoichiometric. A learned potential (PET-OMat) chose its cut.", "The remaining notes are on the crystal's structure and ground state.", "r²SCAN puts Cu's and Ag's filled d levels too high, so such a compound's gap is typically 0.6 to 1.1 eV too narrow, and can close."], "caution": "Some of these results are doubtful; see the notes after them.", "structure": {"cell": {"a": 5.63, "c": 10.279}, "sites": [["Cu", "2a", 0, 0, 0], ["Ga", "2b", 0, 0, 0.5], ["Si", "2c", 0, 0.5, 0.25], ["Se", "8g", 0.2454, 0.2527, 0.1344]], "relaxed_in": "r²SCAN", "starting_structure": "a calculated one, made by putting other elements into a structure from the Materials Project or the Crystallography Open Database and relaxing it with the learned potential PET-OMat", "slab": {"atoms": 35, "thickness_A": 24.7, "surface_cell": {"a": 5.63, "b": 6.5, "gamma": 115.7}}}, "values": {"mean_surface_energy_J_per_m2": null, "ionisation_energy_eV": null, "electron_affinity_eV": null}, "ground_state": {"method": "r²SCAN", "program": "dft", "energy_above_hull_meV_per_atom": 8, "magnetic_order": "none"}, "notes_on_the_results": {"notes": ["As cut, the slab has an electric field inside, from a polar cut or from charge that passes between its sides, and it wasn't relaxed. Another termination of this face needn't have one. Such a field tilts a slab's levels, and makes its energy depend on its thickness. So its figures are unreliable, and none is given as a value."], "on_the_method": {"known_error": "None applies, since it gives no value."}}, "run_times": {"this_property": ["The learned potential PET-OMat, first guess at the structure, which DFT may not use (7 atoms): 10 s on 4 vCPUs (Intel Xeon).", "The learned potential PET-OMat, screening and relaxations of candidate slabs, 4 runs (at most 128 atoms): from 68 s (1 face) to 5.1 min (13 faces) on 16 vCPUs (AMD EPYC), summing to 9.2 min.", "r²SCAN single point, 16 runs: from 19 s (56 atoms, 2 k-points, cell with vacuum) to 2.5 min (42 atoms, 81 k-points, cell with vacuum) on 16 vCPUs (AMD EPYC), summing to 18 min.", "r²SCAN single point, 8 runs: from 9 s (7 atoms, 72 k-points) to 40 s (28 atoms, 8 k-points, cell with vacuum) on 4 vCPUs (AMD EPYC), summing to 2.5 min.", "r²SCAN relaxation in a fixed cell, 6 runs (cell with vacuum): from 22 s (28 atoms, 6 k-points, 5 steps) to 2.4 min (84 atoms, 6 k-points, 7 steps) on 16 vCPUs (AMD EPYC), summing to 5.8 min.", "r²SCAN single point with band energies, 3 runs (cell with vacuum): from 52 s (42 atoms, 16 k-points, bands at 20 k-points) to 3.8 min (84 atoms, 8 k-points, bands at 17 k-points) on 16 vCPUs (AMD EPYC), summing to 6.0 min.", "r²SCAN single point with band energies (7 atoms, 4×4×4 k-mesh, bands at 1 k-point): 7 s on 4 vCPUs (AMD EPYC).", "HSE06 single point (7 atoms, 4×4×4 k-mesh): 16 s on 16 vCPUs (AMD EPYC).", "HSE06 single point, 3 runs (cell with vacuum): from 42 s (28 atoms, 4 k-points) to 83 s (28 atoms, 6 k-points) on 16 vCPUs (AMD EPYC), summing to 3.4 min.", "Together these used 11 vCPU-hours.", "These runs were for 5 cuts of its faces together."]}}